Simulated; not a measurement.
{"formula": "Ba3Bi2TeO9", "space_group": "P-3c1", "property": "surface energy and band edges", "of": {"face": "(0 0 0 1)", "termination": "half a plane of Te, with 3 O at 1.11 Å beneath it as cut"}, "method": {"name": "r²SCAN on a slab, with HSE06 for the band edges that are marked so", "program": "dft", "known_error": "In our tests on ten faces, ionisation energies were on average 0.4 eV off in HSE06 and 0.8 in r²SCAN, and up to 1.1 and 1.7 too low (MgO), and seven faces' affinities 0.3 and 0.4 eV off on average, and up to 0.9 and 1.2; the surface energy is untested."}, "notes": ["The band edges are the crystal's own, and leave out the face's states in the gap.", "The cut leaves half of one plane on each side, and a face that ends in a whole plane can have very different values.", "The cut breaks 18.0 Ba–O (3.12 Å) and 9.0 Te–O (1.94 Å) bonds per nm², for the two new faces together.", "The slab is bare and stoichiometric. A learned potential (PET-OMat) chose its cut and starting positions, from which r²SCAN relaxed it, with its middle held. A reconstruction may have been missed.", "The remaining notes are on the crystal's structure and ground state.", "With spin–orbit coupling a gap in r²SCAN is usually too narrow, so it needn't be nearer the real one than the gap without."], "caution": "Some of these results are doubtful; see the notes after them.", "values": {"surface_energy_J_per_m2": 0.92, "ionisation_energy_eV": 4.23, "electron_affinity_eV": 1.63, "ionisation_energy_hse06_eV": 4.55, "electron_affinity_hse06_eV": 1.44, "gap_at_face_eV": 1.35, "empty_surface_states_below_conduction_bottom_eV": 1.25, "tensile_surface_stress_averaged_over_directions_N_per_m": 0.6, "outer_atoms_move_out_from_slab_middle_A": {"Te": 0.01}}, "structure": {"cell": {"a": 6.212, "c": 14.819}, "sites": [["Ba", "2a", 0, 0, 0.25], ["Ba", "4d", "1/3", "2/3", 0.081], ["Bi", "4d", "1/3", "2/3", 0.3324], ["Te", "2b", 0, 0, 0], ["O", "6f", 0.4459, 0, 0.25], ["O", "12g", 0.0759, 0.2857, 0.9248]], "relaxed_in": "r²SCAN", "starting_structure": "a measured one from the Crystallography Open Database", "slab": {"atoms": 120, "thickness_A": 29.6, "surface_cell": {"a": 6.21, "b": 10.76, "gamma": 90.0}}}, "ground_state": {"method": "r²SCAN", "program": "dft", "energy_above_hull_meV_per_atom": 0, "magnetic_order": "none"}, "notes_on_the_results": {"notes": ["Relaxing moves O atoms by up to 1.5 Å, so the values are of a face that has rearranged, and may no longer end as it was cut.", "The surface stress isn't converged with thickness: a thinner slab gives 0.3 N/m.", "The values leave out spin–orbit coupling, which takes the crystal's gap from 2.61 to 1.77 eV, and can move both band edges.", "Another cut of this face, which the learned potential puts about as low or lower, wasn't calculated to the end or failed a check.", "The remaining notes are on the crystal's structure and ground state.", "Without spin–orbit coupling, a wide gap in r²SCAN of an oxide of Bi is typically within about 10% of the measured edge of absorption."]}, "run_times": {"this_property": ["The learned potential PET-OMat, first guess at the structure, which DFT may not use (30 atoms): 9 s on 4 vCPUs (Intel Xeon).", "The learned potential PET-OMat, screening and relaxations of candidate slabs, 3 runs (at most 128 atoms): from 2.0 min (1 face) to 9.6 min (13 faces) on 16 vCPUs, summing to 15 min.", "r²SCAN single point, 22 runs: from 21 s (60 atoms, 4 k-points, cell with vacuum) to 19 min (120 atoms, 36 k-points, cell with vacuum) on 16 vCPUs, summing to 81 min.", "r²SCAN single point, 4 runs: from 21 s (30 atoms, 32 k-points) to 52 s (60 atoms, 2 k-points, cell with vacuum) on 4 vCPUs (Intel Xeon), summing to 2.7 min.", "r²SCAN relaxation in a fixed cell, 11 runs (cell with vacuum): from 37 s (90 atoms, 6 k-points, 8 steps) to 20 min (120 atoms, 18 k-points, 10 steps) on 16 vCPUs, summing to 47 min.", "HSE06 single point with band energies (30 atoms, 36 k-points, bands at 3 k-points): 60 s on 16 vCPUs (AMD EPYC).", "r²SCAN single point with band energies (30 atoms, 36 k-points, bands at 1 k-point): 21 s on 4 vCPUs (Intel Xeon).", "r²SCAN single point with band energies, 2 runs (8 k-points, cell with vacuum): 2.1 min (90 atoms, bands at 14 k-points) and 4.9 min (120 atoms, bands at 17 k-points) on 16 vCPUs (Intel Xeon).", "HSE06 single point, 3 runs (cell with vacuum): from 46 s (60 atoms, 2 k-points) to 16 min (90 atoms, 8 k-points) on 16 vCPUs, summing to 19 min.", "Together these used 46 vCPU-hours.", "These runs were for 6 cuts of its faces together."]}}